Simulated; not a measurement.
{"material": "RuGa on 4H-SiC(0001)", "family": "contacts to silicon carbide", "design": {"semiconductor": "4H-SiC", "face": "(0001)", "contact": "RuGa"}, "name": "RuGa on 4H-SiC(0001)", "semiconductor": "4H-SiC", "semiconductor_face": "(0001)", "contact": "RuGa", "contact_structure": "relaxed from COD 1523920", "contact_space_group": "Pm-3m", "spin": "none, so any magnetic order is left out", "terminating_element": null, "segregated_element": null, "method": "Periodic cells of alternating semiconductor and contact, each with two interfaces and its own orientation of the contact, which takes the strain. The learned potential PET-MAD chose each cell's endings and arrangement. Our DFT code then relaxed all but the semiconductor's middle in r²SCAN (PAW, 480 eV). A barrier joins r²SCAN's Fermi level to the bulk's HSE06 band edges through the electrostatic potential in that middle, with spin–orbit coupling in the valence edge. It is the named face's, and the interface energy is the mean of that face's and the opposite one's. The interface energy is against the bulk semiconductor and the strained contact, whose strain energy is the learned potential's, at the chemical potentials given, which are in the middle of any range that is left free, and against the pure element for any added atoms. That with no reservoir has each cell at the potentials that favour it least, of those that the two crystals allow. A relaxation has settled once its forces are under 0.12 eV/Å and the next step promises under 0.03 eV, or once they are under 0.35 eV/Å and two steps have gained under 0.03 eV.", "check_against_measurements": {"summary": "This method failed its comparison with measurements on such contacts. Against 8 published barriers of cleanly laid or reacted contacts on bare 6H-SiC, it was 0.39 eV off (root mean square), and 0.18 eV too high on average. Seven more, on oxygen-covered 3C-SiC, were 0.71 eV too low. Over all 15, the difference between two contacts was 0.51 eV off, which is worse than the 0.41 eV of predicting none, and had the right sign in only 12 of 23 pairs that differ by 0.2 eV or more. Most compounds, and interface energies, are unchecked. The calculated gaps are 0.11 to 0.14 eV under the measured ones in Hara's thesis (Kyoto University). So these values are this method's, and aren't known to be a real contact's.", "properties": {}}, "notes": ["with one cell, the barrier is that of the arrangement found, and another search could give a different one", "on this polar face the barrier is rough, as the potential's slope in the semiconductor's middle is followed in a straight line to the face", "every interface is clean and at 0 K; the search lets the outer 3 to 4 Å of each crystal mix, which for a reactive metal can take up most or all of the contact, as that may be only 11 Å thick", "the search is short and can miss the lowest arrangement, and the barriers have no image lowering or band bending", "the k-mesh is shifted to leave out the zone's centre, so states at a band's very edge aren't sampled; a negative barrier means that the Fermi level lies in the band, and its size is rough", "VASP supplied the band edges' small steps from the k-mesh to the true extrema, and the spin–orbit shift", "the search could add or remove outer atoms, so the element that meets the contact needn't be the one that usually ends this face"], "electron_barrier_eV": 1.65, "hole_barrier_eV": 1.48, "hse06_band_gap_eV": 3.14, "interface_energy_J_per_m2": 1.51, "interface_energy_with_no_reservoir_J_per_m2": 2.0, "values_are": "means over the cells", "cells_without_a_result": 0, "barrier_standard_error_eV": 0.27, "barrier_standard_error_is": "from the 0.27 eV by which such a contact's cells usually scatter", "chemical_potentials_against_the_elements_eV": {"Si": -0.36, "C": -0.36, "Ru": -0.32, "Ga": -0.32}, "cells": [{"contact_face": "(111)", "contact_strains_percent": [-4.0, -4.0], "area_angstrom2": 57.4, "formula": "C56Ga28Ru26Si64", "electron_barrier_eV": 1.65, "hole_barrier_eV": 1.48, "interface_energy_J_per_m2": 1.51, "rough_electron_barrier_at_the_opposite_face_eV": 1.65, "k_mesh": [4, 4, 1], "largest_force_eV_per_angstrom": 0.087, "relaxation_settled": true, "thickest_mixed_layer_angstrom": 0.0, "contact_atoms": 54, "contact_atoms_over_3.6_angstrom_from_the_semiconductors": 38, "structure_from_the_learned_potential": {"lattice_angstrom": [[-1.538, 7.991, 0.0], [-6.152, -5.327, 0.0], [0.771, -1.898, 35.76]], "species": ["Ga", "Ga", "Ga", "Ga", "Ru", "Ru", "Ru", "Ru", "Ga", "Ga", "Ga", "Ga", "Ru", "Ru", "Ru", "Ru", "Si", "Si", "Si", "Si", "Si", "Si", "Si", "Si", "C", "C", "C", "C", "C", "C", "C", "Si", "Si", "Si", "Si", "Si", "Si", "Si", "C", "C", "C", "C", "C", "C", "C", "Si", "Si", "Si", "Si", "Si", "Si", "Si", "C", "C", "C", "C", "C", "C", "C", "Si", "Si", "Si", "Si", "Si", "Si", "Si", "C", "C", "C", "C", "C", "C", "C", "Si", "Si", "Si", "Si", "Si", "Si", "Si", "C", "C", "C", "C", "C", "C", "C", "Si", "Si", "Si", "Si", "Si", "Si", "Si", "C", "C", "C", "C", "C", "C", "C", "Si", "Si", "Si", "Si", "Si", "Si", "Si", "C", "C", "C", "C", "C", "C", "C", "Si", "Si", "Si", "Si", "Si", "Si", "Si", "C", "C", "C", "C", "C", "C", "C", "Si", "Si", "Si", "Si", "Si", "Si", "Si", "Ga", "Ga", "Ga", "Ga", "Ru", "Ru", "Ga", "Ga", "Ga", "Ga", "Ru", "Ru", "Ru", "Ru", "Ga", "Ga", "Ga", "Ga", "Ru", "Ru", "Ru", "Ru", "Ga", "Ga", "Ga", "Ga", "Ru", "Ru", "Ru", "Ru", "Ga", "Ga", "Ga", "Ga", "Ru", "Ru", "Ru", "Ru"], "cartesian_positions_angstrom": [[-5.632, -0.462, -14.363], [-3.311, 6.218, -14.324], [-2.565, 2.195, -14.356], [-6.427, 3.52, -14.261], [-1.763, 4.442, -13.505], [-4.074, -2.21, -13.351], [-4.879, 1.709, -13.324], [-1.102, 0.436, -13.204], [-4.084, 3.877, -12.672], [-6.355, -2.708, -12.554], [-3.364, 0.021, -12.487], [-7.214, 1.388, -12.494], [-5.916, -0.42, -11.313], [-3.13, 5.711, -11.263], [-6.296, 3.536, -11.273], [-2.203, 2.932, -11.126], [-4.06, -2.215, -11.056], [-0.461, 1.485, -9.901], [-4.331, 4.025, -9.907], [-5.821, 1.668, -9.89], [-1.548, 4.641, -9.767], [-1.701, -0.607, -9.672], [-4.379, -0.432, -9.583], [-3.146, 1.589, -9.567], [-4.578, 4.389, -7.986], [-6.211, -3.554, -7.967], [-6.142, 1.747, -7.949], [-1.542, 4.473, -7.893], [-1.558, -0.879, -7.815], [-4.606, -0.868, -7.803], [-3.07, 1.769, -7.726], [-6.166, 3.548, -7.373], [-6.163, -1.789, -7.303], [-3.07, -1.818, -7.271], [-1.535, 6.236, -7.266], [-3.067, 3.56, -7.229], [-1.532, 0.887, -7.177], [-4.629, 0.904, -7.158], [-1.531, 0.885, -5.307], [-3.071, 3.564, -5.34], [-6.161, -1.785, -5.382], [-1.529, 6.223, -5.365], [-3.08, -1.797, -5.361], [-4.625, 0.892, -5.3], [-6.156, 3.552, -5.416], [-6.144, -3.554, -4.731], [-1.531, 4.446, -4.728], [-4.621, -0.9, -4.729], [-6.159, 1.79, -4.722], [-1.54, -0.9, -4.725], [-3.074, 1.782, -4.712], [-4.623, 4.431, -4.734], [-6.152, -3.552, -2.836], [-1.538, 4.44, -2.836], [-4.614, -0.888, -2.836], [-6.152, 1.776, -2.836], [-1.538, -0.888, -2.836], [-3.076, 1.776, -2.836], [-4.614, 4.44, -2.836], [-4.614, -2.664, -2.205], [-6.152, 0.0, -2.205], [-3.076, 0.0, -2.205], [-4.614, 2.664, -2.205], [0.0, 0.0, -2.205], [-1.538, 2.664, -2.205], [-3.076, 5.327, -2.205], [-4.614, -2.664, -0.312], [-6.152, 0.0, -0.312], [-3.076, 0.0, -0.312], [-4.614, 2.664, -0.312], [0.0, 0.0, -0.312], [-1.538, 2.664, -0.312], [-3.076, 5.327, -0.312], [-6.152, -3.552, 0.312], [-1.538, 4.44, 0.312], [-4.614, -0.888, 0.312], [-6.152, 1.776, 0.312], [-1.538, -0.888, 0.312], [-3.076, 1.776, 0.312], [-4.614, 4.44, 0.312], [-6.152, -3.552, 2.199], [-1.538, 4.44, 2.199], [-4.614, -0.888, 2.199], [-6.152, 1.776, 2.199], [-1.538, -0.888, 2.199], [-3.076, 1.776, 2.199], [-4.614, 4.44, 2.199], [-1.538, 0.888, 2.83], [-3.076, 3.552, 2.83], [-6.152, -1.776, 2.83], [-1.538, 6.215, 2.83], [-3.076, -1.776, 2.83], [-4.614, 0.888, 2.83], [-6.152, 3.552, 2.83], [-1.541, 0.886, 4.726], [-3.065, 3.547, 4.726], [-6.149, -1.776, 4.725], [-1.537, 6.22, 4.733], [-3.072, -1.774, 4.725], [-4.612, 0.897, 4.724], [-6.15, 3.551, 4.722], [-6.155, -3.559, 5.34], [-1.531, 4.443, 5.354], [-4.611, -0.877, 5.336], [-6.15, 1.78, 5.358], [-1.537, -0.885, 5.359], [-3.076, 1.776, 5.359], [-4.604, 4.435, 5.334], [-4.601, 4.439, 7.214], [-4.612, -0.874, 7.214], [-6.148, 1.785, 7.256], [-6.152, -3.563, 7.224], [-1.53, 4.448, 7.249], [-3.08, 1.788, 7.261], [-1.534, -0.88, 7.265], [-4.608, -2.658, 7.782], [-3.079, 5.325, 7.866], [-4.625, 2.684, 7.895], [-1.522, 2.668, 7.859], [-7.674, 2.662, 7.909], [-3.089, 0.003, 7.879], [-6.136, 0.011, 7.891], [-4.615, -2.658, 9.618], [-4.624, 2.706, 9.813], [-3.097, 5.326, 9.775], [-1.51, 2.666, 9.764], [-6.125, 0.003, 9.782], [-7.655, 2.652, 9.844], [-3.11, -0.003, 9.793], [-4.693, 4.514, 10.411], [-6.095, -3.497, 10.372], [-3.062, 1.799, 10.345], [-1.542, -0.876, 10.381], [-1.541, 4.447, 10.377], [-4.634, -0.978, 10.48], [-6.088, 1.74, 10.604], [-6.749, -0.633, 12.553], [-5.669, -4.53, 12.598], [-2.305, -1.505, 12.575], [-3.294, 1.994, 12.66], [-4.708, -2.224, 12.675], [-5.738, 1.604, 13.115], [-4.836, 3.877, 14.046], [-1.032, 2.505, 14.229], [-1.801, 6.529, 14.26], [-4.126, -0.15, 14.178], [-3.342, 2.098, 15.027], [-2.575, -1.94, 14.942], [-5.593, -4.524, 15.035], [-6.402, -0.631, 15.013], [-4.858, -2.349, 16.049], [-1.788, 0.3, 15.973], [-5.64, 1.624, 15.988], [-2.565, 4.302, 16.014], [-1.793, 6.522, 16.841], [-4.864, 3.851, 16.867], [-1.03, 2.513, 16.879], [-4.083, -0.134, 16.862], [-5.636, -4.582, 17.822], [-2.556, -1.919, 17.812], [-6.405, -0.587, 17.796], [-3.326, 2.081, 17.831], [-2.544, 4.311, 18.716], [-5.643, 1.619, 18.694], [-1.788, 0.294, 18.718], [-4.872, -2.346, 18.721], [-1.794, 6.521, 19.644], [-4.868, 3.853, 19.552], [-1.023, 2.519, 19.618], [-4.092, -0.139, 19.644], [-3.36, 2.091, 20.535], [-6.403, -0.552, 20.563], [-2.557, -1.934, 20.555], [-5.608, -4.607, 20.56]]}, "structure_relaxed_in_r2scan": {"lattice_angstrom": [[-1.538, 7.991, 0.0], [-6.152, -5.327, 0.0], [0.827, -1.845, 35.794]], "species": ["Ga", "Ga", "Ga", "Ga", "Ru", "Ru", "Ru", "Ru", "Ga", "Ga", "Ga", "Ga", "Ru", "Ru", "Ru", "Ru", "Si", "Si", "Si", "Si", "Si", "Si", "Si", "Si", "C", "C", "C", "C", "C", "C", "C", "Si", "Si", "Si", "Si", "Si", "Si", "Si", "C", "C", "C", "C", "C", "C", "C", "Si", "Si", "Si", "Si", "Si", "Si", "Si", "C", "C", "C", "C", "C", "C", "C", "Si", "Si", "Si", "Si", "Si", "Si", "Si", "C", "C", "C", "C", "C", "C", "C", "Si", "Si", "Si", "Si", "Si", "Si", "Si", "C", "C", "C", "C", "C", "C", "C", "Si", "Si", "Si", "Si", "Si", "Si", "Si", "C", "C", "C", "C", "C", "C", "C", "Si", "Si", "Si", "Si", "Si", "Si", "Si", "C", "C", "C", "C", "C", "C", "C", "Si", "Si", "Si", "Si", "Si", "Si", "Si", "C", "C", "C", "C", "C", "C", "C", "Si", "Si", "Si", "Si", "Si", "Si", "Si", "Ga", "Ga", "Ga", "Ga", "Ru", "Ru", "Ga", "Ga", "Ga", "Ga", "Ru", "Ru", "Ru", "Ru", "Ga", "Ga", "Ga", "Ga", "Ru", "Ru", "Ru", "Ru", "Ga", "Ga", "Ga", "Ga", "Ru", "Ru", "Ru", "Ru", "Ga", "Ga", "Ga", "Ga", "Ru", "Ru", "Ru", "Ru"], "cartesian_positions_angstrom": [[-5.673, -0.545, -14.395], [-3.37, 6.138, -14.346], [-2.627, 2.133, -14.368], [-6.465, 3.454, -14.233], [-1.809, 4.39, -13.472], [-4.134, -2.276, -13.363], [-4.932, 1.611, -13.31], [-1.137, 0.349, -13.239], [-4.125, 3.813, -12.686], [-6.44, -2.782, -12.559], [-3.376, -0.041, -12.379], [-7.267, 1.316, -12.424], [-5.888, -0.529, -11.305], [-3.288, 5.779, -11.269], [-6.302, 3.454, -11.259], [-2.268, 2.993, -11.107], [-4.186, -2.277, -11.086], [-0.46, 1.493, -9.88], [-4.349, 4.042, -9.895], [-5.818, 1.643, -9.828], [-1.599, 4.705, -9.794], [-1.67, -0.566, -9.657], [-4.37, -0.357, -9.601], [-3.091, 1.573, -9.555], [-4.577, 4.393, -7.978], [-6.197, -3.544, -7.963], [-6.138, 1.749, -7.912], [-1.544, 4.493, -7.911], [-1.546, -0.867, -7.806], [-4.581, -0.856, -7.829], [-3.056, 1.776, -7.719], [-6.162, 3.553, -7.355], [-6.156, -1.768, -7.325], [-3.055, -1.806, -7.268], [-1.532, 6.241, -7.247], [-3.058, 3.567, -7.232], [-1.52, 0.898, -7.163], [-4.611, 0.909, -7.149], [-1.526, 0.889, -5.299], [-3.069, 3.567, -5.342], [-6.155, -1.775, -5.392], [-1.53, 6.223, -5.351], [-3.077, -1.791, -5.361], [-4.617, 0.893, -5.295], [-6.15, 3.556, -5.406], [-6.139, -3.546, -4.732], [-1.528, 4.446, -4.73], [-4.618, -0.899, -4.73], [-6.157, 1.79, -4.722], [-1.536, -0.895, -4.721], [-3.068, 1.786, -4.71], [-4.617, 4.437, -4.732], [-6.152, -3.552, -2.836], [-1.538, 4.44, -2.836], [-4.614, -0.888, -2.836], [-6.152, 1.776, -2.836], [-1.538, -0.888, -2.836], [-3.076, 1.776, -2.836], [-4.614, 4.44, -2.836], [-4.614, -2.664, -2.205], [-6.152, 0.0, -2.205], [-3.076, 0.0, -2.205], [-4.614, 2.664, -2.205], [0.0, 0.0, -2.205], [-1.538, 2.664, -2.205], [-3.076, 5.327, -2.205], [-4.614, -2.664, -0.312], [-6.152, 0.0, -0.312], [-3.076, 0.0, -0.312], [-4.614, 2.664, -0.312], [0.0, 0.0, -0.312], [-1.538, 2.664, -0.312], [-3.076, 5.327, -0.312], [-6.152, -3.552, 0.312], [-1.538, 4.44, 0.312], [-4.614, -0.888, 0.312], [-6.152, 1.776, 0.312], [-1.538, -0.888, 0.312], [-3.076, 1.776, 0.312], [-4.614, 4.44, 0.312], [-6.152, -3.552, 2.199], [-1.538, 4.44, 2.199], [-4.614, -0.888, 2.199], [-6.152, 1.776, 2.199], [-1.538, -0.888, 2.199], [-3.076, 1.776, 2.199], [-4.614, 4.44, 2.199], [-1.538, 0.888, 2.83], [-3.076, 3.552, 2.83], [-6.152, -1.776, 2.83], [-1.538, 6.215, 2.83], [-3.076, -1.776, 2.83], [-4.614, 0.888, 2.83], [-6.152, 3.552, 2.83], [-1.546, 0.89, 4.725], [-3.07, 3.554, 4.722], [-6.151, -1.773, 4.724], [-1.538, 6.222, 4.732], [-3.073, -1.77, 4.724], [-4.616, 0.9, 4.723], [-6.151, 3.554, 4.721], [-6.158, -3.556, 5.337], [-1.535, 4.446, 5.352], [-4.613, -0.874, 5.335], [-6.152, 1.785, 5.359], [-1.537, -0.881, 5.36], [-3.08, 1.783, 5.358], [-4.607, 4.439, 5.334], [-4.606, 4.443, 7.21], [-4.614, -0.866, 7.209], [-6.149, 1.79, 7.258], [-6.158, -3.56, 7.217], [-1.533, 4.452, 7.245], [-3.082, 1.79, 7.261], [-1.537, -0.875, 7.264], [-4.615, -2.65, 7.772], [-3.083, 5.332, 7.863], [-4.624, 2.69, 7.901], [-1.525, 2.671, 7.859], [-7.677, 2.668, 7.907], [-3.09, 0.007, 7.885], [-6.139, 0.015, 7.886], [-4.616, -2.644, 9.602], [-4.62, 2.715, 9.828], [-3.093, 5.34, 9.774], [-1.509, 2.671, 9.76], [-6.131, 0.008, 9.776], [-7.654, 2.664, 9.854], [-3.105, 0.008, 9.793], [-4.693, 4.533, 10.377], [-6.085, -3.484, 10.356], [-3.055, 1.804, 10.359], [-1.55, -0.867, 10.399], [-1.542, 4.451, 10.364], [-4.633, -0.965, 10.455], [-6.086, 1.738, 10.603], [-6.864, -0.702, 12.565], [-5.549, -4.562, 12.6], [-2.314, -1.542, 12.573], [-3.318, 1.934, 12.678], [-4.712, -2.207, 12.62], [-5.743, 1.48, 13.148], [-4.843, 3.794, 13.991], [-1.062, 2.435, 14.216], [-1.835, 6.474, 14.267], [-4.1, -0.212, 14.24], [-3.354, 2.076, 15.094], [-2.61, -2.065, 14.956], [-5.597, -4.56, 15.054], [-6.419, -0.718, 15.016], [-4.87, -2.404, 16.116], [-1.801, 0.231, 15.939], [-5.655, 1.567, 15.961], [-2.561, 4.253, 16.09], [-1.811, 6.504, 16.824], [-4.879, 3.796, 16.93], [-1.039, 2.422, 16.892], [-4.065, -0.177, 16.848], [-5.64, -4.623, 17.889], [-2.555, -1.951, 17.849], [-6.414, -0.651, 17.757], [-3.329, 2.037, 17.879], [-2.527, 4.291, 18.737], [-5.661, 1.524, 18.663], [-1.791, 0.26, 18.767], [-4.875, -2.354, 18.758], [-1.788, 6.486, 19.674], [-4.88, 3.816, 19.566], [-1.021, 2.499, 19.644], [-4.093, -0.171, 19.682], [-3.383, 2.073, 20.576], [-6.39, -0.562, 20.673], [-2.544, -1.954, 20.618], [-5.609, -4.646, 20.612]]}}], "notes_on_the_results": {"notes": ["the search could add or remove atoms at the chemical potentials given, as if from a reservoir, and the interface energy includes what that gained; had the two crystals been their only source, with pure elements left over, the same cells would give 2.00 J/m², or less if those elements reacted in turn"]}, "run_times": ["structure search with the learned potential PET-MAD (174 atoms): 906 s on 16 vCPUs (AMD EPYC).", "r²SCAN relaxation in our DFT code (174 atoms): 192 s on 16 vCPUs (Intel Xeon).", "r²SCAN single point in our DFT code (174 atoms): 712 s on 16 vCPUs (AMD EPYC)."]}